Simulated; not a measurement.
{"formula": "MgTiRhIn", "space_group": "P4mm", "property": "optical response and colour of a metal", "method": {"name": "r²SCAN", "program": "dft", "known_error": "In our tests on 21 metals, its reflectance near 633 nm missed the measured one by 4 percentage points in the median, but by 19 to 28 in copper, TiN and AuAl₂, and in an earlier test by 38 in VN."}, "notes": ["The spectrum is that of independent particles, without local fields or spin–orbit coupling. The free electrons' damping isn't calculated, but taken as 0.1 eV. The transitions between bands are smeared by 0.1 eV, and their lifetimes, which would smooth peaks and dips, are left out.", "A reflectance is a flat surface's at normal incidence, and the colour is that of its mirror reflection in daylight. They and ε are means over polarisations. The film is free-standing and has that mean ε, and the sunlight is AM1.5G. The sphere is far smaller than the wavelength, and a value for a range is a mean over photon energy. The dip is the lowest clear local minimum from 390 to 750 nm, and its place is only rough.", "These are the figures of the magnetic order that is given, and can change much with that order. The plasma energy and colour can be far off if the moments are false.", "The lowest plasmon is taken as the first energy at which ε₁ rises through zero with an ε₂ under 2, or under 5 if that zero is sharp. The strongest peak of energy loss can lie far higher. Over 8 eV ε₁ often grazes zero, so the plasmon can be many eV wide, and another zero could have counted. Its energy hasn't been tested against measurement."], "caution": "The crystal's structure or ground state is in some doubt; see the notes after the results.", "values": {"unscreened_plasma_energy_of_free_electrons_eV": 2.18, "least_unscreened_plasma_energy_over_polarisations_eV": 2.05, "polarisation_of_plasmon_and_onset": "along c", "lowest_plasmon_eV": 11.71, "interband_onset_eV": null, "reflectance_percent": {"450 nm": 55, "550 nm": 51, "633 nm": 51, "650 nm": 51}, "permittivity_at_633_nm": {"ε1": 6.4, "ε2": 20}, "dip_in_reflectance": {"wavelength_nm": 570, "reflectance_percent": 50}, "interband_ε2": {"0.5 eV": 56, "0.75 eV": 57, "1 eV": 44, "1.25 eV": 29, "1.5 eV": 31, "2 eV": 20, "3 eV": 25, "5 eV": 7.4}, "colour_CIELAB": {"L*": 77, "a*": 1, "b*": -3, "C*": 3}, "sunlight_absorbed_by_an_opaque_piece_percent": 43, "daylight_through_a_10_nm_film_percent": 20, "width_of_hyperbolic_range_eV": 0.0, "absorption_of_a_small_sphere_in_water_um2_per_um3": {"400 to 700 nm": 9.7, "700 to 1350 nm": 4.2}, "mean_interband_ε2_from_800_to_2500_nm": 44}, "structure": {"cell": {"a": 3.066, "c": 7.531}, "sites": [["Mg", "1a", 0, 0, 0], ["Ti", "1a", 0, 0, 0.4179], ["Rh", "1b", 0.5, 0.5, 0.2279], ["In", "1b", 0.5, 0.5, 0.6931]], "relaxed_in": "r²SCAN", "starting_structure": "a calculated one from the Alexandria database"}, "ground_state": {"method": "r²SCAN", "program": "dft", "energy_above_hull_meV_per_atom": 17, "magnetic_order": "antiferromagnetic", "kind_of_order_is_decided_in_this_method": false}, "notes_on_the_results": {"notes": ["The free electrons' plasma energy is 2.18 eV (2.1 across c and 2.4 along c). The plasmon is given for light polarised along c, where the crystal conducts best. That polarisation's ε₁ first rises through zero at 0.30 eV, but with an ε₂ of 87 that is too damped to count as a plasmon. The lowest zero that is sharp, or has little loss, is the plasmon at 11.71 eV.", "Up to 8 eV, the mean ε₂ of the transitions between bands has a local peak of 29 at 3.2 eV. For light polarised along c, the ε₂ of the transitions between bands is already over 1 at 0.3 eV, the lowest energy that is looked at, so no onset is given. A clear window, in which it stays under 1 just above the plasmon, is looked for only where the plasmon lies under 5 eV.", "At 633 nm, depending on the polarisation, it reflects 50% across c and 53% along c, a contrast of 3 points.", "The absorption of a small sphere of it in water has no strong, clear peak between 0.5 and 5 eV, but rises to 55 μm² per μm³ by 5 eV. The sphere's plasmon needs ε₁ near −3.5 and a small ε₂.", "From 0.83 eV to 1.91 eV, ε₁ is negative for one polarisation and positive for another, and that is the widest of several such stretches. But to count as hyperbolic it has to be larger in size than ε₂ in both, and no such range is 0.05 eV wide. Within that stretch it comes nearest at 1.21 eV, where ε is 15 + 30i across c and −16 + 32i along c.", "The remaining notes are on the crystal's structure and ground state.", "The magnetic order is undecided, since the lowest states are too close to rank with confidence. DFT often gives a metal weak moments that the real one lacks, so this one's may not be real."]}, "run_times": {"this_property": ["r²SCAN single point with independent-particle optics (8 atoms, 1,452 k-points, 363-point k-mesh for the optics, 116 bands, k·p interpolation between the k-points, spin-polarised): 65 s on 16 vCPUs (AMD EPYC)."]}}